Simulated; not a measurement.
{"series": "A free film of non-polar orthorhombic (Pbcn) ZrO2 with (110) faces, 4 layers of cations thick, at its crystal's own lattice, with both faces ended alike", "what_changes": "the ending", "about": "These values are gathered from the members' own records, and the series may have further members that aren't given here. A pair of members is compared in the methods that have both. The methods disagree on it if two put it in opposite orders, each by more than any stated margin, and it's otherwise too close to tell if one is within that margin. Signs are counted likewise. A percentage is null where the mean size is within the margin. Agreement between methods doesn't show that they're right.", "quantities": [{"quantity": "the film's gap, in eV", "methods_and_checks": [{"for": ["bare"], "about": "Single points, in VASP unless another code is named, on r²SCAN+rVV10 structures that the learned potential PET-MAD searched, at 0 K with static nuclei. One-shot HSE06 is HSE06's energy and levels on r²SCAN+rVV10's orbitals, without self-consistency. The crystals' ionisation energies in HSE06, one-shot or self-consistent, against 9 from photoemission on oxides and GaN: 7% off on average (our mark is 10%), and 3 are too large in size; the changes between them are 71% off (mark 50%), and 24 of 27 go the right way. This missed our marks. A search with twice the effort, from another seed, found a lower form, by over 0.02 J/m², in 0 of 40 bare films that keep their phase. The largest gain was 0.00 J/m², or 0% of their mean surface energy. The records give the forms so found, but a film with no such start may have missed as much. One-shot gaps are wider than self-consistent ones by 10% in TiO2, 32% in CeO2, and within 5% of them in our other compounds that had both."}, {"for": ["2 × (H2O taken up) on each face", "3 × (H2O taken up) on each face"], "about": "Single points, in VASP unless another code is named, on r²SCAN+rVV10 structures that the learned potential PET-MAD searched, at 0 K with static nuclei. One-shot HSE06 is HSE06's energy and levels on r²SCAN+rVV10's orbitals, without self-consistency. The crystals' ionisation energies in HSE06, one-shot or self-consistent, against 9 from photoemission on oxides and GaN: 7% off on average (our mark is 10%), and 3 are too large in size; the changes between them are 71% off (mark 50%), and 24 of 27 go the right way. This missed our marks. A search with twice the effort, from another seed, found a lower form, by over 0.02 J/m², in 3 of 34 films with an ending or moved ions that keep their phase. The largest gain was 0.09 J/m², or 8% of their mean surface energy. The records give the forms so found, but a film with no such start may have missed as much. With hydrogen on the faces, the levels depend on which of several nearly tied arrangements is lowest. In 33 of our first 94 watered films with several forms, those within 0.1 eV of each other differed by over 0.5 eV in the vacuum's step, and by up to 1.9 eV, or 30% of an ionisation energy. One-shot gaps are wider than self-consistent ones by 10% in TiO2, 32% in CeO2, and within 5% of them in our other compounds that had both."}], "members": [{"member": "bare", "note": "A film that we count as having left this phase is 0.07 J/m² lower in r²SCAN+rVV10. ZrO2's free Pbcn crystal isn't quite a minimum in r²SCAN+rVV10. ", "r²SCAN+rVV10": 4.22, "one-shot HSE06": 5.41, "HSE06": 5.3}, {"member": "2 × (H2O taken up) on each face", "note": "A film that we count as having left this phase is 0.10 J/m² lower in r²SCAN+rVV10. ZrO2's free Pbcn crystal isn't quite a minimum in r²SCAN+rVV10. The bare film that its change counts from is only metastable, 0.07 J/m² over one that has left the phase, in r²SCAN+rVV10.", "r²SCAN+rVV10": 4.7, "one-shot HSE06": 5.93}, {"member": "3 × (H2O taken up) on each face", "note": "A film that we count as having left this phase is 0.19 J/m² lower in r²SCAN+rVV10. ZrO2's free Pbcn crystal isn't quite a minimum in r²SCAN+rVV10. Any faces with which it leaves its phase are passed over, so its faces needn't be those that it has at other thicknesses. The bare film that its change counts from is only metastable, 0.07 J/m² over one that has left the phase, in r²SCAN+rVV10. Some of its molecules are on no cation, and its levels depend on how those are turned, so they aren't compared."}], "agreement": {"margin": 0.05, "all methods": {"on_each_member's_sign": {"agree": 2, "disagree": 0}, "on_each_pair's_order": {"agree": 1, "disagree": 0}}, "one-shot HSE06 against r²SCAN+rVV10": {"on_each_member's_sign": {"agree": 2, "disagree": 0}, "on_each_pair's_order": {"agree": 1, "disagree": 0}, "mean_difference": 1.21, "mean_absolute_difference_as_percent_of_the_mean_size": 27.1, "mean_absolute_difference_in_changes_between_members_as_percent_of_their_mean_size": 8.3}}}, {"quantity": "the crystal's ionisation energy through the film's faces, as their mean, in eV", "methods_and_checks": [{"for": ["bare"], "about": "Single points, in VASP unless another code is named, on r²SCAN+rVV10 structures that the learned potential PET-MAD searched, at 0 K with static nuclei. One-shot HSE06 is HSE06's energy and levels on r²SCAN+rVV10's orbitals, without self-consistency. The crystals' ionisation energies in HSE06, one-shot or self-consistent, against 9 from photoemission on oxides and GaN: 7% off on average (our mark is 10%), and 3 are too large in size; the changes between them are 71% off (mark 50%), and 24 of 27 go the right way. This missed our marks. A search with twice the effort, from another seed, found a lower form, by over 0.02 J/m², in 0 of 40 bare films that keep their phase. The largest gain was 0.00 J/m², or 0% of their mean surface energy. The records give the forms so found, but a film with no such start may have missed as much. One-shot gaps are wider than self-consistent ones by 10% in TiO2, 32% in CeO2, and within 5% of them in our other compounds that had both."}, {"for": ["2 × (H2O taken up) on each face", "3 × (H2O taken up) on each face"], "about": "Single points, in VASP unless another code is named, on r²SCAN+rVV10 structures that the learned potential PET-MAD searched, at 0 K with static nuclei. One-shot HSE06 is HSE06's energy and levels on r²SCAN+rVV10's orbitals, without self-consistency. The crystals' ionisation energies in HSE06, one-shot or self-consistent, against 9 from photoemission on oxides and GaN: 7% off on average (our mark is 10%), and 3 are too large in size; the changes between them are 71% off (mark 50%), and 24 of 27 go the right way. This missed our marks. A search with twice the effort, from another seed, found a lower form, by over 0.02 J/m², in 3 of 34 films with an ending or moved ions that keep their phase. The largest gain was 0.09 J/m², or 8% of their mean surface energy. The records give the forms so found, but a film with no such start may have missed as much. With hydrogen on the faces, the levels depend on which of several nearly tied arrangements is lowest. In 33 of our first 94 watered films with several forms, those within 0.1 eV of each other differed by over 0.5 eV in the vacuum's step, and by up to 1.9 eV, or 30% of an ionisation energy. One-shot gaps are wider than self-consistent ones by 10% in TiO2, 32% in CeO2, and within 5% of them in our other compounds that had both."}], "members": [{"member": "bare", "note": "A film that we count as having left this phase is 0.07 J/m² lower in r²SCAN+rVV10. ZrO2's free Pbcn crystal isn't quite a minimum in r²SCAN+rVV10. ", "r²SCAN+rVV10": 6.6, "one-shot HSE06": 7.36, "HSE06": 7.29}, {"member": "2 × (H2O taken up) on each face", "note": "A film that we count as having left this phase is 0.10 J/m² lower in r²SCAN+rVV10. ZrO2's free Pbcn crystal isn't quite a minimum in r²SCAN+rVV10. The bare film that its change counts from is only metastable, 0.07 J/m² over one that has left the phase, in r²SCAN+rVV10.", "r²SCAN+rVV10": 6.94, "one-shot HSE06": 7.69}, {"member": "3 × (H2O taken up) on each face", "note": "A film that we count as having left this phase is 0.19 J/m² lower in r²SCAN+rVV10. ZrO2's free Pbcn crystal isn't quite a minimum in r²SCAN+rVV10. Any faces with which it leaves its phase are passed over, so its faces needn't be those that it has at other thicknesses. The bare film that its change counts from is only metastable, 0.07 J/m² over one that has left the phase, in r²SCAN+rVV10. Some of its molecules are on no cation, and its levels depend on how those are turned, so they aren't compared."}], "agreement": {"margin": 0.05, "all methods": {"on_each_member's_sign": {"agree": 2, "disagree": 0}, "on_each_pair's_order": {"agree": 1, "disagree": 0}}, "one-shot HSE06 against r²SCAN+rVV10": {"on_each_member's_sign": {"agree": 2, "disagree": 0}, "on_each_pair's_order": {"agree": 1, "disagree": 0}, "mean_difference": 0.755, "mean_absolute_difference_as_percent_of_the_mean_size": 11.2, "mean_absolute_difference_in_changes_between_members_as_percent_of_their_mean_size": 2.9}}}, {"quantity": "the mean surface stress, in N/m", "methods_and_checks": [{"for": ["bare"], "about": "Single points, in VASP unless another code is named, on r²SCAN+rVV10 structures that the learned potential PET-MAD searched, at 0 K with static nuclei. One-shot HSE06 is HSE06's energy and levels on r²SCAN+rVV10's orbitals, without self-consistency. It hasn't been checked against measurements. A search with twice the effort, from another seed, found a lower form, by over 0.02 J/m², in 0 of 40 bare films that keep their phase. The largest gain was 0.00 J/m², or 0% of their mean surface energy. The records give the forms so found, but a film with no such start may have missed as much."}, {"for": ["2 × (H2O taken up) on each face", "3 × (H2O taken up) on each face"], "about": "Single points, in VASP unless another code is named, on r²SCAN+rVV10 structures that the learned potential PET-MAD searched, at 0 K with static nuclei. One-shot HSE06 is HSE06's energy and levels on r²SCAN+rVV10's orbitals, without self-consistency. It hasn't been checked against measurements. A search with twice the effort, from another seed, found a lower form, by over 0.02 J/m², in 3 of 34 films with an ending or moved ions that keep their phase. The largest gain was 0.09 J/m², or 8% of their mean surface energy. The records give the forms so found, but a film with no such start may have missed as much."}], "members": [{"member": "bare", "note": "A film that we count as having left this phase is 0.07 J/m² lower in r²SCAN+rVV10. ZrO2's free Pbcn crystal isn't quite a minimum in r²SCAN+rVV10. ", "r²SCAN+rVV10": 2.06}, {"member": "2 × (H2O taken up) on each face", "note": "A film that we count as having left this phase is 0.10 J/m² lower in r²SCAN+rVV10. ZrO2's free Pbcn crystal isn't quite a minimum in r²SCAN+rVV10. The bare film that its change counts from is only metastable, 0.07 J/m² over one that has left the phase, in r²SCAN+rVV10.", "r²SCAN+rVV10": 3.71}, {"member": "3 × (H2O taken up) on each face", "note": "A film that we count as having left this phase is 0.19 J/m² lower in r²SCAN+rVV10. ZrO2's free Pbcn crystal isn't quite a minimum in r²SCAN+rVV10. Any faces with which it leaves its phase are passed over, so its faces needn't be those that it has at other thicknesses. The bare film that its change counts from is only metastable, 0.07 J/m² over one that has left the phase, in r²SCAN+rVV10. Some of its molecules are on no cation, and its levels depend on how those are turned, so they aren't compared.", "r²SCAN+rVV10": 3.52}]}, {"quantity": "the mean surface energy of its two faces, against free H2O at 0 K, in J/m²", "methods_and_checks": ["Single points, in VASP unless another code is named, on r²SCAN+rVV10 structures that the learned potential PET-MAD searched, at 0 K with static nuclei. One-shot HSE06 is HSE06's energy and levels on r²SCAN+rVV10's orbitals, without self-consistency. r²SCAN+rVV10's adsorption energies of water, with no vibrations, against 10 heats measured on oxides' powders: 39% off on average (our mark is 25%), and 10 are too large in size; the changes between them are 59% off (mark 50%), and 26 of 33 go the right way. This missed our marks. r²SCAN+rVV10's adsorption energies of water and ammonia, with no vibrations, against 6 from thermal desorption off single faces of TiO2 and MgO: 24% off on average (our mark is 25%), and 5 are too large in size; the changes between them are 40% off (mark 50%), and 6 of 6 go the right way. This met our marks. r²SCAN+rVV10's surface energies with water, against 7 measured on powders: 62% off on average (our mark is 25%), and 0 are too large in size; the changes between them are 92% off (mark 50%), and 13 of 17 go the right way. This missed our marks. A search with twice the effort, from another seed, found a lower form, by over 0.02 J/m², in 3 of 34 films with an ending or moved ions that keep their phase. The largest gain was 0.09 J/m², or 8% of their mean surface energy. The records give the forms so found, but a film with no such start may have missed as much."], "members": [{"member": "2 × (H2O taken up) on each face", "note": "A film that we count as having left this phase is 0.10 J/m² lower in r²SCAN+rVV10. ZrO2's free Pbcn crystal isn't quite a minimum in r²SCAN+rVV10. The bare film that its change counts from is only metastable, 0.07 J/m² over one that has left the phase, in r²SCAN+rVV10.", "r²SCAN+rVV10": 0.05, "r²SCAN": -0.013, "PBEsol": -0.044, "LDA": -0.167, "one-shot HSE06": 0.083}, {"member": "3 × (H2O taken up) on each face", "note": "A film that we count as having left this phase is 0.19 J/m² lower in r²SCAN+rVV10. ZrO2's free Pbcn crystal isn't quite a minimum in r²SCAN+rVV10. Any faces with which it leaves its phase are passed over, so its faces needn't be those that it has at other thicknesses. The bare film that its change counts from is only metastable, 0.07 J/m² over one that has left the phase, in r²SCAN+rVV10. Some of its molecules are on no cation, and its levels depend on how those are turned, so they aren't compared.", "r²SCAN+rVV10": -0.313, "r²SCAN": -0.332, "PBEsol": -0.391, "LDA": -0.644, "one-shot HSE06": -0.194}], "agreement": {"margin": 0.02, "all methods": {"on_each_member's_sign": {"agree": 1, "disagree": 1}, "on_each_pair's_order": {"agree": 1, "disagree": 0}}, "r²SCAN against r²SCAN+rVV10": {"on_each_member's_sign": {"agree": 1, "disagree": 0, "too_close_to_tell": 1}, "on_each_pair's_order": {"agree": 1, "disagree": 0}, "mean_difference": -0.041, "mean_absolute_difference_as_percent_of_the_mean_size": 22.6, "mean_absolute_difference_in_changes_between_members_as_percent_of_their_mean_size": 12.1}, "PBEsol against r²SCAN+rVV10": {"on_each_member's_sign": {"agree": 1, "disagree": 1}, "on_each_pair's_order": {"agree": 1, "disagree": 0}, "mean_difference": -0.086, "mean_absolute_difference_as_percent_of_the_mean_size": 47.4, "mean_absolute_difference_in_changes_between_members_as_percent_of_their_mean_size": 4.4}, "LDA against r²SCAN+rVV10": {"on_each_member's_sign": {"agree": 1, "disagree": 1}, "on_each_pair's_order": {"agree": 1, "disagree": 0}, "mean_difference": -0.274, "mean_absolute_difference_as_percent_of_the_mean_size": 151.0, "mean_absolute_difference_in_changes_between_members_as_percent_of_their_mean_size": 31.4}, "one-shot HSE06 against r²SCAN+rVV10": {"on_each_member's_sign": {"agree": 2, "disagree": 0}, "on_each_pair's_order": {"agree": 1, "disagree": 0}, "mean_difference": 0.076, "mean_absolute_difference_as_percent_of_the_mean_size": 41.9, "mean_absolute_difference_in_changes_between_members_as_percent_of_their_mean_size": 23.7}}}, {"quantity": "the film's energy over the compound's usual crystal, against free H2O at 0 K, in meV per cation", "methods_and_checks": ["Single points, in VASP unless another code is named, on r²SCAN+rVV10 structures that the learned potential PET-MAD searched, at 0 K with static nuclei. One-shot HSE06 is HSE06's energy and levels on r²SCAN+rVV10's orbitals, without self-consistency. r²SCAN+rVV10's adsorption energies of water, with no vibrations, against 10 heats measured on oxides' powders: 39% off on average (our mark is 25%), and 10 are too large in size; the changes between them are 59% off (mark 50%), and 26 of 33 go the right way. This missed our marks. r²SCAN+rVV10's adsorption energies of water and ammonia, with no vibrations, against 6 from thermal desorption off single faces of TiO2 and MgO: 24% off on average (our mark is 25%), and 5 are too large in size; the changes between them are 40% off (mark 50%), and 6 of 6 go the right way. This met our marks. r²SCAN+rVV10's surface energies with water, against 7 measured on powders: 62% off on average (our mark is 25%), and 0 are too large in size; the changes between them are 92% off (mark 50%), and 13 of 17 go the right way. This missed our marks. A search with twice the effort, from another seed, found a lower form, by over 0.02 J/m², in 3 of 34 films with an ending or moved ions that keep their phase. The largest gain was 0.09 J/m², or 8% of their mean surface energy. The records give the forms so found, but a film with no such start may have missed as much."], "members": [{"member": "2 × (H2O taken up) on each face", "note": "A film that we count as having left this phase is 0.10 J/m² lower in r²SCAN+rVV10. ZrO2's free Pbcn crystal isn't quite a minimum in r²SCAN+rVV10. The bare film that its change counts from is only metastable, 0.07 J/m² over one that has left the phase, in r²SCAN+rVV10.", "r²SCAN+rVV10": 157.8, "r²SCAN": 122.1, "PBEsol": 146.2, "LDA": 147.2, "one-shot HSE06": 134.0}, {"member": "3 × (H2O taken up) on each face", "note": "A film that we count as having left this phase is 0.19 J/m² lower in r²SCAN+rVV10. ZrO2's free Pbcn crystal isn't quite a minimum in r²SCAN+rVV10. Any faces with which it leaves its phase are passed over, so its faces needn't be those that it has at other thicknesses. The bare film that its change counts from is only metastable, 0.07 J/m² over one that has left the phase, in r²SCAN+rVV10. Some of its molecules are on no cation, and its levels depend on how those are turned, so they aren't compared.", "r²SCAN+rVV10": 47.1, "r²SCAN": 24.7, "PBEsol": 40.3, "LDA": 1.8, "one-shot HSE06": 49.5}], "agreement": {"margin": 3.0, "all methods": {"on_each_member's_sign": {"agree": 1, "disagree": 0, "too_close_to_tell": 1}, "on_each_pair's_order": {"agree": 1, "disagree": 0}}, "r²SCAN against r²SCAN+rVV10": {"on_each_member's_sign": {"agree": 2, "disagree": 0}, "on_each_pair's_order": {"agree": 1, "disagree": 0}, "mean_difference": -29.1, "mean_absolute_difference_as_percent_of_the_mean_size": 28.4, "mean_absolute_difference_in_changes_between_members_as_percent_of_their_mean_size": 12.0}, "PBEsol against r²SCAN+rVV10": {"on_each_member's_sign": {"agree": 2, "disagree": 0}, "on_each_pair's_order": {"agree": 1, "disagree": 0}, "mean_difference": -9.2, "mean_absolute_difference_as_percent_of_the_mean_size": 9.0, "mean_absolute_difference_in_changes_between_members_as_percent_of_their_mean_size": 4.3}, "LDA against r²SCAN+rVV10": {"on_each_member's_sign": {"agree": 1, "disagree": 0, "too_close_to_tell": 1}, "on_each_pair's_order": {"agree": 1, "disagree": 0}, "mean_difference": -28.0, "mean_absolute_difference_as_percent_of_the_mean_size": 27.3, "mean_absolute_difference_in_changes_between_members_as_percent_of_their_mean_size": 31.3}, "one-shot HSE06 against r²SCAN+rVV10": {"on_each_member's_sign": {"agree": 2, "disagree": 0}, "on_each_pair's_order": {"agree": 1, "disagree": 0}, "mean_difference": -10.7, "mean_absolute_difference_as_percent_of_the_mean_size": 12.8, "mean_absolute_difference_in_changes_between_members_as_percent_of_their_mean_size": 23.7}}}, {"quantity": "the energy of the change from the bare film, against free H2O at 0 K, in eV for each (H2O taken up)", "methods_and_checks": ["Single points, in VASP unless another code is named, on r²SCAN+rVV10 structures that the learned potential PET-MAD searched, at 0 K with static nuclei. One-shot HSE06 is HSE06's energy and levels on r²SCAN+rVV10's orbitals, without self-consistency. r²SCAN+rVV10's adsorption energies of water, with no vibrations, against 10 heats measured on oxides' powders: 39% off on average (our mark is 25%), and 10 are too large in size; the changes between them are 59% off (mark 50%), and 26 of 33 go the right way. This missed our marks. r²SCAN+rVV10's adsorption energies of water and ammonia, with no vibrations, against 6 from thermal desorption off single faces of TiO2 and MgO: 24% off on average (our mark is 25%), and 5 are too large in size; the changes between them are 40% off (mark 50%), and 6 of 6 go the right way. This met our marks. r²SCAN+rVV10's surface energies with water, against 7 measured on powders: 62% off on average (our mark is 25%), and 0 are too large in size; the changes between them are 92% off (mark 50%), and 13 of 17 go the right way. This missed our marks. A search with twice the effort, from another seed, found a lower form, by over 0.02 J/m², in 3 of 34 films with an ending or moved ions that keep their phase. The largest gain was 0.09 J/m², or 8% of their mean surface energy. The records give the forms so found, but a film with no such start may have missed as much."], "members": [{"member": "2 × (H2O taken up) on each face", "note": "A film that we count as having left this phase is 0.10 J/m² lower in r²SCAN+rVV10. ZrO2's free Pbcn crystal isn't quite a minimum in r²SCAN+rVV10. The bare film that its change counts from is only metastable, 0.07 J/m² over one that has left the phase, in r²SCAN+rVV10.", "r²SCAN+rVV10": -1.961, "r²SCAN": -1.824, "PBEsol": -1.669, "LDA": -1.983, "one-shot HSE06": -1.653}, {"member": "3 × (H2O taken up) on each face", "note": "A film that we count as having left this phase is 0.19 J/m² lower in r²SCAN+rVV10. ZrO2's free Pbcn crystal isn't quite a minimum in r²SCAN+rVV10. Any faces with which it leaves its phase are passed over, so its faces needn't be those that it has at other thicknesses. The bare film that its change counts from is only metastable, 0.07 J/m² over one that has left the phase, in r²SCAN+rVV10. Some of its molecules are on no cation, and its levels depend on how those are turned, so they aren't compared.", "r²SCAN+rVV10": -1.603, "r²SCAN": -1.476, "PBEsol": -1.395, "LDA": -1.71, "one-shot HSE06": -1.327}], "agreement": {"margin": 0.03, "all methods": {"on_each_member's_sign": {"agree": 2, "disagree": 0}, "on_each_pair's_order": {"agree": 1, "disagree": 0}}, "r²SCAN against r²SCAN+rVV10": {"on_each_member's_sign": {"agree": 2, "disagree": 0}, "on_each_pair's_order": {"agree": 1, "disagree": 0}, "mean_difference": 0.132, "mean_absolute_difference_as_percent_of_the_mean_size": 7.4, "mean_absolute_difference_in_changes_between_members_as_percent_of_their_mean_size": 2.8}, "PBEsol against r²SCAN+rVV10": {"on_each_member's_sign": {"agree": 2, "disagree": 0}, "on_each_pair's_order": {"agree": 1, "disagree": 0}, "mean_difference": 0.25, "mean_absolute_difference_as_percent_of_the_mean_size": 14.0, "mean_absolute_difference_in_changes_between_members_as_percent_of_their_mean_size": 23.5}, "LDA against r²SCAN+rVV10": {"on_each_member's_sign": {"agree": 2, "disagree": 0}, "on_each_pair's_order": {"agree": 1, "disagree": 0}, "mean_difference": -0.0645, "mean_absolute_difference_as_percent_of_the_mean_size": 3.6, "mean_absolute_difference_in_changes_between_members_as_percent_of_their_mean_size": 23.7}, "one-shot HSE06 against r²SCAN+rVV10": {"on_each_member's_sign": {"agree": 2, "disagree": 0}, "on_each_pair's_order": {"agree": 1, "disagree": 0}, "mean_difference": 0.292, "mean_absolute_difference_as_percent_of_the_mean_size": 16.4, "mean_absolute_difference_in_changes_between_members_as_percent_of_their_mean_size": 8.9}}}]}